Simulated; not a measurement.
{"formula": "LaAgAuAl2", "space_group": "I-4m2", "property": "relaxed structure and formation energy", "method": {"name": "r²SCAN", "program": "our DFT code", "known_error": "On alloys and other crystals with few anions or none in our tests, it missed measured formation enthalpies by 0.05 eV per atom and volumes by 1.5% on average. Its competing phases and elements may have used any of our builds. Put on one zero, their energies agreed within 0.13 meV per atom in nine of ten, but about one magnetic run in fifty ended in another state."}, "notes": ["A learned potential took the relaxation's first steps, and DFT finished it. No distortion of lower symmetry was looked for, except any that an order of spins or orbitals brings, so the crystal may be unstable against one.", "The values with spin–orbit coupling rest on a further run, with no atom moved. All the others leave it out. In our tests on six compounds, our DFT code and VASP differed by 0.01 eV per atom on average in the coupling's effect on the formation energy.", "The hull is built from a list of measured and predicted phases of these elements, in the same method. Most of those were relaxed by a learned potential and then loosely by DFT, which in a few left the potential's cell as it was.", "In our tests the cohesive energies of 22 transition metals missed by 0.4 eV per atom on average, and a compound carries its elements' errors in proportion.", "The states at the Fermi level are averaged over about 0.1 eV.", "The formation energy is relative to double hcp La, fcc Ag, fcc Au and fcc Al.", "Our list of phases has no other structure of this formula, so none was compared."], "structure": {"cell": {"a": 4.518, "c": 10.412}, "sites": [["La", "2a", 0, 0, 0], ["Ag", "2c", 0, 0.5, 0.25], ["Au", "2d", 0, 0.5, 0.75], ["Al", "4e", 0, 0, 0.3753]], "relaxed_in": "r²SCAN", "before_relaxation": {"source": "a calculated one from the Alexandria database", "space_group": "I-4m2", "cell": {"a": 4.528, "c": 10.486}, "sites": [["La", "2a", 0, 0, 0], ["Ag", "2c", 0, 0.5, 0.25], ["Au", "2d", 0, 0.5, 0.75], ["Al", "4e", 0, 0, 0.377]]}}, "values": {"formation_energy_eV_per_atom": -0.568, "energy_above_hull_meV_per_atom": 69, "cohesive_energy_eV_per_atom": 4.05, "band_gap_eV": 0.0, "states_at_fermi_level_per_eV_per_atom": 0.53, "unenhanced_sommerfeld_coefficient_mJ_per_K2_per_mol_of_atoms": 1.25, "density_g_per_cm3": 7.78, "volume_Å3_per_atom": 21.25, "magnetic_order": "none", "formation_energy_with_spin_orbit_eV_per_atom": -0.585, "band_gap_with_spin_orbit_eV": 0.0, "states_at_fermi_level_with_spin_orbit_per_eV_per_atom": 0.53, "dimensions_of_bonding": 3, "is_polar": false, "nearest_neighbours_Å": {"Al–Al": 2.6, "Ag–Al": 2.61, "Au–Al": 2.61, "La–Ag": 3.45}, "neighbours": {"La": "4 Ag at 3.45 Å, 4 Au at 3.45 Å and 8 Al at 3.45 Å", "Ag": "4 Al at 2.61 Å, 4 Au at 3.19 Å and 4 La at 3.45 Å [distorted cuboctahedron]", "Au": "4 Al at 2.61 Å, 4 Ag at 3.19 Å and 4 La at 3.45 Å [distorted cuboctahedron]", "Al": "1 Al at 2.60 Å, 2 Ag at 2.61 Å, 2 Au at 2.61 Å and 4 La at 3.45 Å"}, "lowest_mixture_of_other_formulas": [{"formula": "La2AgAu2Al5", "space_group": "Ibam", "share_of_atoms": 0.496, "formation_energy_eV_per_atom": -0.685, "structure_is_from": "our own calculations"}, {"formula": "La2AgAu3Al4", "space_group": "P-4m2", "share_of_atoms": 0.336, "formation_energy_eV_per_atom": -0.741, "structure_is_from": "Alexandria"}, {"formula": "La14Ag51", "space_group": "P-6", "share_of_atoms": 0.115, "formation_energy_eV_per_atom": -0.253, "structure_is_from": "the Materials Project"}, {"formula": "LaAg3Al2", "space_group": "Cmmm", "share_of_atoms": 0.053, "formation_energy_eV_per_atom": -0.359, "structure_is_from": "the Materials Project"}], "energy_above_that_mixture_meV_per_atom": 69}, "notes_on_the_results": {"notes": ["No lower state came from starting with parallel or opposed spins."]}, "run_times": {"relaxation_and_ground_state": ["The learned potential PET-MAD, first guess at the structure, which DFT may not use (5 atoms): 13 s on 4 vCPUs (AMD EPYC).", "Our DFT code, r²SCAN single point, 8 runs: from 7 s (5 atoms, 75 k-points, spin-polarised) to 27 s (10 atoms, 144 k-points, spin-polarised, light settings) on 4 vCPUs (AMD EPYC), summing to 1.9 min.", "Our DFT code, r²SCAN single point (10 atoms, 144 k-points, spin-polarised, light settings): 12 s on 16 vCPUs (AMD EPYC).", "Our DFT code, r²SCAN relaxation, 2 runs (5 atoms, 5 steps): 13 s (400 k-points) and 23 s (864 k-points) on 4 vCPUs (AMD EPYC).", "Our DFT code, r²SCAN single point with band energies (5 atoms, 400 k-points, bands at 199 k-points): 19 s on 4 vCPUs (AMD EPYC).", "Our DFT code, r²SCAN single point with density of states (5 atoms, 243 k-points, 1,944-point k-mesh for the density of states): 16 s on 4 vCPUs (AMD EPYC).", "Our DFT code, r²SCAN+SOC single point with density of states (5 atoms, 243 k-points, 1,944-point k-mesh for the density of states): 17 s on 16 vCPUs (AMD EPYC).", "Together these used 21 vCPU-minutes."]}}